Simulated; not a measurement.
{"formula": "SrY2PdO5", "space_group": "P4/mbm", "property": "relaxed structure and formation energy", "method": {"name": "r²SCAN", "program": "dft", "known_error": "On oxides and halides in our tests, it missed measured formation enthalpies by 0.07 eV per atom and volumes by 1% on average. Its competing phases and elements may have used any of our builds. Put on one zero, their energies agreed within 0.13 meV per atom in nine of ten, but about one magnetic run in fifty ended in another state."}, "notes": ["A learned potential took the relaxation's first steps, and DFT finished it. No distortion of lower symmetry was looked for, except any that an order of spins or orbitals brings, so the crystal may be unstable against one.", "The hull is built from a list of measured and predicted phases of these elements, in the same method. Most of those were relaxed by a learned potential and then loosely by DFT, which in a few left the potential's cell as it was.", "In our tests the cohesive energies of 22 transition metals missed by 0.4 eV per atom on average, and a compound carries its elements' errors in proportion.", "A label such as O1 counts that element's sites, in the structure's order.", "Our list of phases has no other structure of this formula, so none was compared.", "In our tests on compounds of Rh, Ir, Pd, Pt or Au with oxygen or a halogen, the gap in r²SCAN was typically 30 to 50% narrower than HSE06's, which may itself be too wide."], "values": {"formation_energy_eV_per_atom": -2.936, "energy_above_hull_meV_per_atom": 56, "cohesive_energy_eV_per_atom": 6.08, "band_gap_eV": 2.64, "gap_is_direct": false, "least_direct_gap_eV": 2.78, "density_g_per_cm3": 6.21, "volume_Å3_per_atom": 13.42, "magnetic_order": "none", "dimensions_of_bonding": 3, "is_polar": false, "nearest_neighbours_Å": {"Pd–O": 1.98, "Y–O": 2.19, "Sr–O": 2.88}, "neighbours": {"Sr": "10 O (8 at 2.88 and 2 at 2.90 Å)", "Y": "8 O (2 at 2.19, 2 at 2.39 and 4 at 2.50 Å)", "Pd": "4 O at 1.98 Å [PdO₄ square, angles 84 to 96°]", "O1": "4 Y at 2.39 Å and 2 Sr at 2.90 Å", "O2": "1 Pd at 1.98 Å, 3 Y (1 at 2.19 and 2 at 2.50 Å) and 2 Sr at 2.88 Å"}, "shortest_distances_of_other_pairs_Å": {"Y–Y": 3.16, "Sr–Pd": 3.23, "Y–Pd": 3.3, "Sr–Y": 3.76}, "lowest_mixture_of_other_formulas": [{"formula": "Y2O3", "space_group": "Ia-3", "share_of_atoms": 0.556, "formation_energy_eV_per_atom": -3.871, "structure_is_from": "the Materials Project"}, {"formula": "Sr2PdO3", "space_group": "Immm", "share_of_atoms": 0.267, "formation_energy_eV_per_atom": -2.283, "structure_is_from": "the Materials Project"}, {"formula": "SrPd3O4", "space_group": "Pm-3n", "share_of_atoms": 0.178, "formation_energy_eV_per_atom": -1.309, "structure_is_from": "the Materials Project"}], "energy_above_that_mixture_meV_per_atom": 56}, "structure": {"cell": {"a": 6.458, "c": 5.795}, "sites": [["Sr", "2a", 0, 0, 0], ["Y", "4h", 0.173, 0.673, 0.5], ["Pd", "2d", 0, 0.5, 0], ["O", "2b", 0, 0, 0.5], ["O", "8k", 0.3556, 0.8556, 0.2542]], "relaxed_in": "r²SCAN", "before_relaxation": {"source": "a calculated one from the Alexandria database", "space_group": "P4/mbm", "cell": {"a": 6.526, "c": 5.865}, "sites": [["Sr", "2a", 0, 0, 0], ["Y", "4h", 0.1732, 0.6732, 0.5], ["Pd", "2d", 0, 0.5, 0], ["O", "2b", 0, 0, 0.5], ["O", "8k", 0.3561, 0.8561, 0.2554]]}}, "notes_on_the_results": {"notes": ["Through its 10 O, Sr shares faces with 8 Y, edges with 4 Sr and 4 Pd, and corners with 2 Sr and 8 Y. Through its 8 O, Y shares faces with 4 Sr and 5 Y, edges with 2 Pd, and corners with 4 Sr, 2 Y and 2 Pd. Through its 4 O, Pd shares edges with 4 Sr and 4 Y, and corners with 4 Y.", "The formation energy is relative to fcc Sr (ferromagnetic in r²SCAN, unlike the real metal; the moments lower that metal by about 8 meV per Sr atom), hcp Y (ferromagnetic in r²SCAN, unlike the real metal; the moments lower that metal by about 40 meV per Y atom), fcc Pd (ferromagnetic in r²SCAN, unlike the real metal; the moments lower that metal by about 10 meV per Pd atom) and O₂ molecules.", "No moments survive from a start with parallel spins.", "The band gap is indirect, from Z to a point near k = (0.28, 0.28, 0.5). The least direct gap lies at a point near k = (0.2, 0.2, 0.4). Here k is in the reciprocal axes of the conventional cell."]}, "run_times": {"relaxation_and_ground_state": ["The learned potential PET-MAD, first guess at the structure, which DFT may not use (18 atoms): 13 s on 4 vCPUs (AMD EPYC).", "r²SCAN single point, 2 runs (18 atoms): 14 s (36 k-points, spin-polarised) and 17 s (160 k-points) on 4 vCPUs (AMD EPYC).", "r²SCAN relaxation (18 atoms, 36 k-points, 5 steps): 16 s on 4 vCPUs (AMD EPYC).", "r²SCAN single point with band energies (18 atoms, 36 k-points, bands at 55 k-points): 14 s on 16 vCPUs (AMD EPYC).", "r²SCAN single point with band energies, 2 runs (18 atoms, 36 k-points): 12 s (bands at 10 k-points) and 15 s (bands at 38 k-points) on 4 vCPUs (AMD EPYC).", "Together these used 9.5 vCPU-minutes."]}}